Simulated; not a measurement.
{"material": "amorphous SiO₂ on InSb", "family": "amorphous insulators on silicon, germanium and other cubic channels", "design": {"channel": "InSb", "host": "Si", "guest": null, "share": 0.1, "nitrogen": 0}, "what": "one periodic stack of amorphous SiO₂ and InSb(001), with two interfaces", "formula": "In48O146Sb40Si67", "method": "A stack is periodic, with two abrupt interfaces on InSb(001), and has no native oxide, interlayer, hydrogen or fixed charge. Both of the channel's faces end in In. The insulator has just enough extra anions to take the electrons of the faces' cut bonds. The insulator was melted and quenched between the faces by the learned potential PET-MAD, with every mass set to 25 u, under restraints that keep the channel whole, its back bonds free of anions, the anions apart and the film unpolarised. Then r²SCAN relaxed it for up to about eight steps at one k-point, with the channel's inner planes held, and lined up the two sides by the potentials at their atoms. The insulator's edges are medians over 6 cells of the glass alone, which PET-MAD quenched and r²SCAN relaxed. They are from PBE0 with 1/ε∞ of exact exchange, in one snapshot of PET-MAD's zero-point and 300 K vibrations. The channel's edges are HSE06's at r²SCAN's lattice, with the valence edge raised as spin–orbit coupling raises r²SCAN's. The code is our DFT code, but for the channel's lattice and spin–orbit shift and the glass's ε∞, which are VASP's.", "check_against_measurements": {"summary": "This method failed its check, against internal photoemission from one group on 12 channels and photoemission from seven groups on silicon. Between channels, a change in the insulator's conduction edge over the channel's valence edge was 0.68 eV off (root mean square), where 0.5 was allowed and predicting no change gives 0.70. A change of insulator was 0.69 eV off for electrons, against 0.64, and 0.87 for holes, against 0.92. Without silica, both were about twice as far off as predicting no change. Against internal photoemission, the conduction edges of insulators other than silica lay 0.5 eV too low on silicon, on average, and 0.5 eV too high on germanium. Barriers for holes were 0.7 eV too high on average, and Al₂O₃'s and HfO₂'s on silicon 0.9 to 2.3 eV too high. Nine of the alloy channels weren't compared, SiGe among them. The channel's gap, which the barrier for electrons subtracts, is unchecked, as are the density, the permittivity and the bonds.", "properties": {}}, "caveats": ["The potential feels no long-range field, and it sets where the ions near the interface end up, and so the interface's dipole. Melting eight pairs again in r²SCAN moved their mean barriers by up to 0.7 eV, and the standard errors leave that out.", "A stack has a gap if r²SCAN gives it over 0.3 eV at its one k-point. The others are averaged in, and the mean is unsound if they are the majority.", "By our own rule, a cell is partly crystallised if its cations' strongest Bragg peak is over half a perfect crystal's. Glassy ones have 0.15 to 0.4 of it, and some lie between.", "The hybrid's gaps of these glasses can miss those of real films by about 2 eV either way. Silica's is 9.9 eV against a measured 8.9 (Afanas'ev and Stesmans, 2000)."], "caution": "Some of these results are doubtful; see the notes after them.", "this_stack": {"electron_barrier_ev": 4.517, "hole_barrier_ev": 5.296, "r2scan_gap_at_one_k_point_ev": 0.204}, "mean_of_all_stacks": {"electron_barrier_ev": 4.826, "hole_barrier_ev": 4.987, "percent_with_a_gap": 70.0}, "partly_crystallised": false, "strongest_bragg_peak_of_the_cations": 0.125, "mean_atom_of_the_channel_faces": {"bonds_to_insulator_anions": 2.125, "bonds_to_insulator_cations": 0.062, "bonds_along_the_face": 0.0, "share_with_under_four_bonds": 0.062}, "largest_force_left_ev_angstrom": 0.095, "quench_ps": 13.8, "structure_from_learned_potential": {"lattice_angstrom": [[13.113, 0.0, 0.0], [0.0, 13.113, 0.0], [0.0, 0.0, 34.716]], "sites_fractional": [["In", 0.0017, 0.0438, 0.4476], ["In", 0.2367, 0.2198, 0.4528], ["In", 0.0213, 0.5201, 0.4655], ["In", 0.2154, 0.743, 0.4789], ["In", 0.5652, 0.0208, 0.4718], ["In", 0.6947, 0.2334, 0.51], ["In", 0.478, 0.4907, 0.4757], ["In", 0.7683, 0.7664, 0.4615], ["Sb", 0.1247, 0.3787, 0.4178], ["Sb", 0.3972, 0.1087, 0.4218], ["Sb", 0.1158, 0.8708, 0.4238], ["Sb", 0.3587, 0.6284, 0.4295], ["Sb", 0.6196, 0.3632, 0.4298], ["Sb", 0.8425, 0.1638, 0.421], ["Sb", 0.6209, 0.8692, 0.419], ["Sb", 0.8739, 0.6186, 0.4202], ["In", 0.9953, 0.2487, 0.3757], ["In", 0.2516, 0.9951, 0.3802], ["In", 0.9982, 0.748, 0.3762], ["In", 0.2533, 0.504, 0.3762], ["In", 0.5025, 0.2525, 0.3773], ["In", 0.756, 0.005, 0.3779], ["In", 0.4862, 0.7411, 0.3774], ["In", 0.7365, 0.4867, 0.3791], ["Sb", 0.125, 0.125, 0.3305], ["Sb", 0.375, 0.375, 0.3305], ["Sb", 0.125, 0.625, 0.3305], ["Sb", 0.375, 0.875, 0.3305], ["Sb", 0.625, 0.125, 0.3305], ["Sb", 0.875, 0.375, 0.3305], ["Sb", 0.625, 0.625, 0.3305], ["Sb", 0.875, 0.875, 0.3305], ["In", 0.0, 0.0, 0.2833], ["In", 0.25, 0.25, 0.2833], ["In", 0.0, 0.5, 0.2833], ["In", 0.25, 0.75, 0.2833], ["In", 0.5, 0.0, 0.2833], ["In", 0.75, 0.25, 0.2833], ["In", 0.5, 0.5, 0.2833], ["In", 0.75, 0.75, 0.2833], ["Sb", 0.125, 0.375, 0.2361], ["Sb", 0.375, 0.125, 0.2361], ["Sb", 0.125, 0.875, 0.2361], ["Sb", 0.375, 0.625, 0.2361], ["Sb", 0.625, 0.375, 0.2361], ["Sb", 0.875, 0.125, 0.2361], ["Sb", 0.625, 0.875, 0.2361], ["Sb", 0.875, 0.625, 0.2361], ["In", 0.0, 0.25, 0.1889], ["In", 0.25, 0.0, 0.1889], ["In", 0.0, 0.75, 0.1889], ["In", 0.25, 0.5, 0.1889], ["In", 0.5, 0.25, 0.1889], ["In", 0.75, 0.0, 0.1889], ["In", 0.5, 0.75, 0.1889], ["In", 0.75, 0.5, 0.1889], ["Sb", 0.125, 0.125, 0.1416], ["Sb", 0.375, 0.375, 0.1416], ["Sb", 0.125, 0.625, 0.1416], ["Sb", 0.375, 0.875, 0.1416], ["Sb", 0.625, 0.125, 0.1416], ["Sb", 0.875, 0.375, 0.1416], ["Sb", 0.625, 0.625, 0.1416], ["Sb", 0.875, 0.875, 0.1416], ["In", 0.0047, 0.991, 0.0932], ["In", 0.2601, 0.2397, 0.0961], ["In", 0.0038, 0.4943, 0.0915], ["In", 0.2503, 0.747, 0.0928], ["In", 0.5124, 0.9909, 0.0916], ["In", 0.749, 0.2519, 0.0909], ["In", 0.5077, 0.4904, 0.095], ["In", 0.7594, 0.7416, 0.0984], ["Sb", 0.1261, 0.3475, 0.0499], ["Sb", 0.3875, 0.127, 0.046], ["Sb", 0.1091, 0.8546, 0.0429], ["Sb", 0.3971, 0.6306, 0.051], ["Sb", 0.6183, 0.3703, 0.0418], ["Sb", 0.8851, 0.1187, 0.0451], ["Sb", 0.6719, 0.8846, 0.0513], ["Sb", 0.884, 0.6386, 0.0476], ["In", 0.0346, 0.2037, 0.9953], ["In", 0.245, 0.9949, 0.0118], ["In", 0.9605, 0.7651, 0.982], ["In", 0.2784, 0.4719, 0.0209], ["In", 0.5226, 0.2252, 0.9877], ["In", 0.7771, 0.0215, 0.9851], ["In", 0.5498, 0.7473, 0.0114], ["In", 0.7374, 0.5298, 0.0059], ["O", 0.2757, 0.0772, 0.9185], ["O", 0.2191, 0.4727, 0.5309], ["Si", 0.3646, 0.9968, 0.9308], ["O", 0.7187, 0.2151, 0.6062], ["O", 0.462, 0.3809, 0.5645], ["Si", 0.7899, 0.0545, 0.7592], ["O", 0.3769, 0.1584, 0.8074], ["Si", 0.1506, 0.9923, 0.7973], ["O", 0.902, 0.6385, 0.9537], ["O", 0.3948, 0.825, 0.7525], ["O", 0.3129, 0.8453, 0.5843], ["Si", 0.9458, 0.1383, 0.5465], ["Si", 0.8283, 0.7714, 0.5423], ["O", 0.2672, 0.5475, 0.9341], ["O", 0.7692, 0.4688, 0.8425], ["O", 0.0028, 0.9458, 0.5737], ["Si", 0.7252, 0.0382, 0.6807], ["Si", 0.8282, 0.1719, 0.621], ["O", 0.9211, 0.3301, 0.8294], ["O", 0.8273, 0.4131, 0.9892], ["O", 0.8719, 0.389, 0.6988], ["Si", 0.0277, 0.6596, 0.5416], ["O", 0.1005, 0.48, 0.6424], ["Si", 0.0243, 0.0419, 0.8621], ["O", 0.2734, 0.303, 0.568], ["Si", 0.544, 0.9956, 0.627], ["O", 0.1485, 0.5612, 0.7137], ["O", 0.7739, 0.7498, 0.7265], ["O", 0.2407, 0.283, 0.8356], ["O", 0.1537, 0.9076, 0.9214], ["O", 0.5728, 0.6856, 0.6475], ["O", 0.9309, 0.2549, 0.5322], ["Si", 0.4624, 0.2842, 0.6684], ["Si", 0.2615, 0.2002, 0.8024], ["O", 0.5282, 0.122, 0.5155], ["O", 0.8987, 0.2097, 0.8899], ["O", 0.3041, 0.7612, 0.8149], ["Si", 0.0114, 0.7248, 0.8721], ["O", 0.9277, 0.9868, 0.8812], ["O", 0.7156, 0.0408, 0.4946], ["Si", 0.0487, 0.6327, 0.7195], ["O", 0.2993, 0.849, 0.5077], ["Si", 0.8201, 0.977, 0.5008], ["O", 0.9596, 0.8012, 0.9027], ["O", 0.4702, 0.5133, 0.6435], ["O", 0.5889, 0.9187, 0.8715], ["Si", 0.8657, 0.3614, 0.9503], ["O", 0.5925, 0.4643, 0.5152], ["O", 0.7599, 0.5505, 0.7264], ["Si", 0.5057, 0.6139, 0.6193], ["O", 0.0966, 0.635, 0.5027], ["Si", 0.018, 0.4802, 0.6069], ["O", 0.4723, 0.359, 0.7038], ["O", 0.314, 0.931, 0.9646], ["Si", 0.1411, 0.5072, 0.8094], ["O", 0.7129, 0.1773, 0.8702], ["O", 0.2356, 0.5829, 0.7997], ["Si", 0.8078, 0.8667, 0.7234], ["Si", 0.4741, 0.2316, 0.8162], ["O", 0.8138, 0.0899, 0.6546], ["O", 0.769, 0.2955, 0.9322], ["O", 0.5231, 0.2614, 0.9314], ["Si", 0.1807, 0.3476, 0.8686], ["Si", 0.4727, 0.8867, 0.8622], ["Si", 0.6608, 0.8747, 0.9056], ["Si", 0.7532, 0.6516, 0.7538], ["O", 0.5605, 0.0349, 0.5834], ["O", 0.3391, 0.3923, 0.9751], ["O", 0.0344, 0.7028, 0.7571], ["O", 0.5836, 0.5297, 0.8289], ["O", 0.2575, 0.6607, 0.5599], ["O", 0.6621, 0.5748, 0.8973], ["O", 0.8915, 0.4537, 0.9191], ["Si", 0.5491, 0.5767, 0.7882], ["O", 0.3801, 0.3355, 0.6321], ["O", 0.8535, 0.9127, 0.4626], ["O", 0.63, 0.7621, 0.9186], ["Si", 0.3885, 0.2967, 0.5828], ["O", 0.2559, 0.9353, 0.7883], ["O", 0.0636, 0.1241, 0.5588], ["O", 0.3063, 0.7581, 0.9128], ["O", 0.908, 0.4697, 0.6281], ["Si", 0.1524, 0.0013, 0.6676], ["O", 0.7758, 0.8742, 0.8911], ["O", 0.0292, 0.5595, 0.8064], ["O", 0.6276, 0.6261, 0.9731], ["Si", 0.6628, 0.3184, 0.6196], ["Si", 0.2243, 0.3678, 0.748], ["O", 0.4221, 0.9903, 0.7121], ["Si", 0.8605, 0.4787, 0.7305], ["O", 0.4604, 0.2831, 0.8577], ["Si", 0.9921, 0.9901, 0.7296], ["O", 0.25, 0.2524, 0.7598], ["O", 0.4377, 0.6281, 0.7932], ["O", 0.2549, 0.063, 0.679], ["O", 0.7631, 0.1057, 0.7995], ["O", 0.912, 0.0629, 0.5106], ["O", 0.2852, 0.4948, 0.6678], ["O", 0.0249, 0.5777, 0.5774], ["O", 0.4659, 0.7649, 0.8675], ["O", 0.1804, 0.1103, 0.8014], ["O", 0.3904, 0.0008, 0.5444], ["O", 0.8487, 0.6475, 0.7843], ["Si", 0.1245, 0.7814, 0.6559], ["O", 0.9082, 0.072, 0.7452], ["Si", 0.99, 0.8299, 0.5883], ["O", 0.1943, 0.9793, 0.5515], ["Si", 0.505, 0.3383, 0.8966], ["O", 0.7197, 0.0935, 0.7226], ["Si", 0.9692, 0.6633, 0.7945], ["Si", 0.4756, 0.0852, 0.5551], ["O", 0.8849, 0.903, 0.9568], ["Si", 0.1871, 0.7889, 0.9149], ["O", 0.3075, 0.3154, 0.4934], ["O", 0.5656, 0.8392, 0.7056], ["Si", 0.5347, 0.7965, 0.6623], ["O", 0.3989, 0.5558, 0.5223], ["O", 0.4258, 0.43, 0.9076], ["O", 0.1394, 0.7151, 0.9489], ["O", 0.0699, 0.5274, 0.9397], ["O", 0.9638, 0.4445, 0.5114], ["O", 0.1347, 0.0289, 0.6225], ["Si", 0.2312, 0.3493, 0.527], ["O", 0.8746, 0.1176, 0.5834], ["O", 0.0902, 0.9616, 0.8363], ["O", 0.6474, 0.3845, 0.5813], ["O", 0.5657, 0.8742, 0.6281], ["O", 0.4064, 0.6815, 0.6083], ["O", 0.2422, 0.3572, 0.9082], ["O", 0.1428, 0.418, 0.7769], ["Si", 0.5547, 0.9881, 0.9701], ["O", 0.1775, 0.8808, 0.675], ["Si", 0.6001, 0.6456, 0.9277], ["O", 0.9657, 0.2919, 0.9563], ["O", 0.4296, 0.1831, 0.579], ["Si", 0.4438, 0.8684, 0.7143], ["O", 0.7294, 0.7337, 0.5191], ["Si", 0.5639, 0.4553, 0.5595], ["O", 0.5608, 0.2806, 0.6415], ["O", 0.732, 0.3854, 0.648], ["O", 0.2105, 0.7205, 0.6309], ["O", 0.135, 0.1082, 0.4609], ["O", 0.3496, 0.6097, 0.8622], ["O", 0.9774, 0.747, 0.8281], ["O", 0.5786, 0.1672, 0.8137], ["O", 0.0334, 0.3806, 0.5799], ["Si", 0.956, 0.5576, 0.925], ["O", 0.4757, 0.6381, 0.9235], ["O", 0.0777, 0.9685, 0.7613], ["O", 0.825, 0.8956, 0.5353], ["O", 0.9551, 0.5532, 0.7195], ["Si", 0.377, 0.0615, 0.6781], ["Si", 0.7877, 0.1908, 0.9079], ["Si", 0.1625, 0.0335, 0.929], ["Si", 0.2991, 0.9163, 0.5461], ["Si", 0.2958, 0.729, 0.5972], ["O", 0.5052, 0.8874, 0.9876], ["O", 0.6187, 0.0513, 0.6575], ["Si", 0.8185, 0.3834, 0.8139], ["O", 0.9307, 0.8852, 0.7188], ["O", 0.876, 0.7793, 0.5863], ["O", 0.1596, 0.4607, 0.8514], ["O", 0.4144, 0.1792, 0.6813], ["Si", 0.886, 0.8986, 0.9092], ["O", 0.7558, 0.9192, 0.6855], ["O", 0.1333, 0.746, 0.8756], ["O", 0.4417, 0.9124, 0.8181], ["Si", 0.1651, 0.5909, 0.9568], ["O", 0.5299, 0.4911, 0.7548], ["O", 0.8931, 0.2695, 0.6365], ["O", 0.9162, 0.6921, 0.5236], ["O", 0.6401, 0.6526, 0.773], ["O", 0.0682, 0.7656, 0.5604], ["O", 0.0734, 0.2937, 0.8754], ["Si", 0.3956, 0.6895, 0.8935], ["O", 0.1172, 0.3092, 0.5175], ["Si", 0.9728, 0.246, 0.8569], ["O", 0.3325, 0.4299, 0.7485], ["Si", 0.3497, 0.8599, 0.7941], ["O", 0.4758, 0.3128, 0.7803], ["Si", 0.3326, 0.6418, 0.8176], ["O", 0.6512, 0.9478, 0.9432], ["O", 0.4115, 0.8084, 0.6737], ["O", 0.996, 0.1383, 0.8346], ["O", 0.7902, 0.0915, 0.9337], ["O", 0.3934, 0.94, 0.8909], ["Si", 0.0094, 0.3514, 0.5352], ["O", 0.4695, 0.0512, 0.9452], ["O", 0.1755, 0.5816, 0.002], ["O", 0.8548, 0.4286, 0.7725], ["O", 0.0324, 0.8271, 0.6308], ["O", 0.7723, 0.9313, 0.7612], ["O", 0.9742, 0.6114, 0.8829], ["Si", 0.3035, 0.5479, 0.5501], ["Si", 0.169, 0.4754, 0.6814], ["O", 0.13, 0.0729, 0.9724], ["Si", 0.1027, 0.0186, 0.5781], ["O", 0.6112, 0.0797, 0.9939], ["O", 0.1742, 0.3678, 0.7045], ["Si", 0.6968, 0.1873, 0.8244], ["Si", 0.452, 0.3978, 0.7485], ["O", 0.0522, 0.0334, 0.6917], ["O", 0.0607, 0.7078, 0.6835], ["O", 0.0896, 0.0857, 0.8978], ["O", 0.4256, 0.0202, 0.6379], ["O", 0.73, 0.2985, 0.8077], ["Si", 0.3195, 0.4321, 0.932], ["O", 0.3179, 0.4971, 0.5932], ["Si", 0.6587, 0.4899, 0.863], ["Si", 0.3601, 0.4668, 0.6344], ["O", 0.5593, 0.5657, 0.5817], ["O", 0.6115, 0.3884, 0.8814], ["Si", 0.8547, 0.3795, 0.6532]]}, "structure_after_r2scan": {"lattice_angstrom": [[13.113, 0.0, 0.0], [0.0, 13.113, 0.0], [0.0, 0.0, 34.716]], "sites_fractional": [["In", 0.0107, 0.0521, 0.4539], ["In", 0.2367, 0.231, 0.4564], ["In", 0.0235, 0.5288, 0.4681], ["In", 0.2191, 0.7497, 0.4795], ["In", 0.5635, 0.0281, 0.474], ["In", 0.6923, 0.2328, 0.5146], ["In", 0.4568, 0.475, 0.4806], ["In", 0.7681, 0.773, 0.4658], ["Sb", 0.1216, 0.3837, 0.4194], ["Sb", 0.395, 0.1153, 0.4252], ["Sb", 0.1161, 0.877, 0.425], ["Sb", 0.3592, 0.6267, 0.431], ["Sb", 0.6135, 0.3678, 0.4308], ["Sb", 0.8458, 0.1619, 0.4232], ["Sb", 0.6206, 0.8736, 0.4222], ["Sb", 0.8723, 0.6244, 0.4235], ["In", 0.9946, 0.2485, 0.3764], ["In", 0.2552, 0.9978, 0.3803], ["In", 0.9982, 0.7491, 0.3773], ["In", 0.2538, 0.5041, 0.3767], ["In", 0.5035, 0.2518, 0.3776], ["In", 0.7569, 0.0063, 0.3787], ["In", 0.4888, 0.7426, 0.3792], ["In", 0.739, 0.4882, 0.3804], ["Sb", 0.125, 0.125, 0.3305], ["Sb", 0.375, 0.375, 0.3305], ["Sb", 0.125, 0.625, 0.3305], ["Sb", 0.375, 0.875, 0.3305], ["Sb", 0.625, 0.125, 0.3305], ["Sb", 0.875, 0.375, 0.3305], ["Sb", 0.625, 0.625, 0.3305], ["Sb", 0.875, 0.875, 0.3305], ["In", 0.0, 0.0, 0.2833], ["In", 0.25, 0.25, 0.2833], ["In", 0.0, 0.5, 0.2833], ["In", 0.25, 0.75, 0.2833], ["In", 0.5, 0.0, 0.2833], ["In", 0.75, 0.25, 0.2833], ["In", 0.5, 0.5, 0.2833], ["In", 0.75, 0.75, 0.2833], ["Sb", 0.125, 0.375, 0.2361], ["Sb", 0.375, 0.125, 0.2361], ["Sb", 0.125, 0.875, 0.2361], ["Sb", 0.375, 0.625, 0.2361], ["Sb", 0.625, 0.375, 0.2361], ["Sb", 0.875, 0.125, 0.2361], ["Sb", 0.625, 0.875, 0.2361], ["Sb", 0.875, 0.625, 0.2361], ["In", 0.0, 0.25, 0.1889], ["In", 0.25, 0.0, 0.1889], ["In", 0.0, 0.75, 0.1889], ["In", 0.25, 0.5, 0.1889], ["In", 0.5, 0.25, 0.1889], ["In", 0.75, 0.0, 0.1889], ["In", 0.5, 0.75, 0.1889], ["In", 0.75, 0.5, 0.1889], ["Sb", 0.125, 0.125, 0.1416], ["Sb", 0.375, 0.375, 0.1416], ["Sb", 0.125, 0.625, 0.1416], ["Sb", 0.375, 0.875, 0.1416], ["Sb", 0.625, 0.125, 0.1416], ["Sb", 0.875, 0.375, 0.1416], ["Sb", 0.625, 0.625, 0.1416], ["Sb", 0.875, 0.875, 0.1416], ["In", 0.0036, 0.9922, 0.0933], ["In", 0.26, 0.2399, 0.0968], ["In", 0.0035, 0.4944, 0.092], ["In", 0.2517, 0.7458, 0.0926], ["In", 0.5132, 0.9903, 0.0916], ["In", 0.7487, 0.2542, 0.0912], ["In", 0.5058, 0.494, 0.0952], ["In", 0.7615, 0.7402, 0.0991], ["Sb", 0.1281, 0.3503, 0.0503], ["Sb", 0.387, 0.128, 0.0466], ["Sb", 0.1078, 0.8543, 0.0436], ["Sb", 0.4003, 0.6354, 0.0494], ["Sb", 0.6165, 0.3724, 0.0425], ["Sb", 0.8864, 0.125, 0.0462], ["Sb", 0.678, 0.8886, 0.0516], ["Sb", 0.8856, 0.6384, 0.048], ["In", 0.0379, 0.2081, 0.9967], ["In", 0.2427, 0.9963, 0.0137], ["In", 0.9615, 0.7696, 0.9837], ["In", 0.2792, 0.4767, 0.0219], ["In", 0.517, 0.2302, 0.9894], ["In", 0.7766, 0.0292, 0.9868], ["In", 0.5541, 0.7537, 0.011], ["In", 0.7372, 0.5297, 0.0074], ["O", 0.2737, 0.0791, 0.9207], ["O", 0.2123, 0.4842, 0.5359], ["Si", 0.3641, 0.0014, 0.9337], ["O", 0.7196, 0.2274, 0.608], ["O", 0.4642, 0.3884, 0.5697], ["Si", 0.7904, 0.0655, 0.7603], ["O", 0.3788, 0.1662, 0.8089], ["Si", 0.1494, 0.0014, 0.7995], ["O", 0.9001, 0.642, 0.9567], ["O", 0.394, 0.8322, 0.7549], ["O", 0.3134, 0.8552, 0.5873], ["Si", 0.9481, 0.1474, 0.549], ["Si", 0.8305, 0.7825, 0.546], ["O", 0.2659, 0.5494, 0.938], ["O", 0.7694, 0.4771, 0.8444], ["O", 0.0043, 0.9546, 0.5777], ["Si", 0.7234, 0.0474, 0.6824], ["Si", 0.828, 0.1822, 0.6229], ["O", 0.9175, 0.3349, 0.8317], ["O", 0.8347, 0.4154, 0.9931], ["O", 0.8763, 0.3988, 0.7009], ["Si", 0.0308, 0.6706, 0.5443], ["O", 0.1016, 0.4907, 0.6449], ["Si", 0.0202, 0.044, 0.8635], ["O", 0.2752, 0.3119, 0.5693], ["Si", 0.5426, 0.0018, 0.6291], ["O", 0.1499, 0.5687, 0.7168], ["O", 0.776, 0.7605, 0.7294], ["O", 0.2468, 0.2932, 0.8375], ["O", 0.1537, 0.9095, 0.9244], ["O", 0.5721, 0.6916, 0.6508], ["O", 0.9352, 0.264, 0.5351], ["Si", 0.4634, 0.2921, 0.6703], ["Si", 0.263, 0.2075, 0.8048], ["O", 0.5277, 0.131, 0.5185], ["O", 0.9007, 0.2163, 0.8929], ["O", 0.3015, 0.7678, 0.8171], ["Si", 0.0099, 0.7293, 0.875], ["O", 0.9236, 0.9881, 0.8825], ["O", 0.7144, 0.049, 0.4996], ["Si", 0.0518, 0.6423, 0.7226], ["O", 0.3011, 0.8537, 0.5105], ["Si", 0.8197, 0.9852, 0.5046], ["O", 0.9607, 0.8053, 0.9068], ["O", 0.4706, 0.5202, 0.6457], ["O", 0.5905, 0.9205, 0.8722], ["Si", 0.8682, 0.365, 0.953], ["O", 0.5836, 0.4681, 0.5168], ["O", 0.7618, 0.5598, 0.7283], ["Si", 0.5053, 0.6219, 0.6216], ["O", 0.099, 0.6454, 0.5056], ["Si", 0.0205, 0.4892, 0.6086], ["O", 0.4695, 0.3656, 0.7062], ["O", 0.3152, 0.933, 0.9671], ["Si", 0.1397, 0.5133, 0.8116], ["O", 0.7145, 0.1894, 0.8713], ["O", 0.2346, 0.5881, 0.8018], ["Si", 0.8099, 0.8773, 0.7255], ["Si", 0.4759, 0.2393, 0.8176], ["O", 0.8107, 0.1007, 0.6566], ["O", 0.7706, 0.299, 0.9359], ["O", 0.526, 0.2702, 0.9335], ["Si", 0.1803, 0.3533, 0.8697], ["Si", 0.4729, 0.891, 0.864], ["Si", 0.6578, 0.8794, 0.908], ["Si", 0.7542, 0.6608, 0.7556], ["O", 0.5599, 0.0422, 0.5859], ["O", 0.3379, 0.3917, 0.9768], ["O", 0.0374, 0.7107, 0.7609], ["O", 0.5823, 0.5364, 0.8299], ["O", 0.2564, 0.6704, 0.564], ["O", 0.6628, 0.5878, 0.8973], ["O", 0.8895, 0.4581, 0.9219], ["Si", 0.5485, 0.5851, 0.7893], ["O", 0.3789, 0.3417, 0.6351], ["O", 0.8527, 0.9174, 0.4677], ["O", 0.6208, 0.7714, 0.9246], ["Si", 0.3887, 0.3036, 0.5854], ["O", 0.2528, 0.9418, 0.7901], ["O", 0.0649, 0.1331, 0.5625], ["O", 0.3064, 0.7613, 0.9151], ["O", 0.9105, 0.4778, 0.6301], ["Si", 0.1552, 0.0127, 0.6695], ["O", 0.7738, 0.8714, 0.8952], ["O", 0.0283, 0.5669, 0.8096], ["O", 0.6275, 0.6266, 0.9741], ["Si", 0.6644, 0.331, 0.6218], ["Si", 0.2214, 0.373, 0.7502], ["O", 0.4214, 0.9978, 0.7149], ["Si", 0.8627, 0.4884, 0.7324], ["O", 0.4643, 0.2879, 0.8598], ["Si", 0.9925, 0.0037, 0.7304], ["O", 0.2455, 0.2569, 0.7622], ["O", 0.4379, 0.6377, 0.7955], ["O", 0.2561, 0.0755, 0.6825], ["O", 0.7661, 0.1167, 0.801], ["O", 0.9138, 0.0703, 0.5138], ["O", 0.2875, 0.4994, 0.6719], ["O", 0.0259, 0.5878, 0.5801], ["O", 0.4654, 0.7692, 0.8694], ["O", 0.1825, 0.1172, 0.808], ["O", 0.39, 0.0082, 0.5473], ["O", 0.8485, 0.656, 0.7867], ["Si", 0.1271, 0.7931, 0.6593], ["O", 0.9075, 0.0847, 0.7457], ["Si", 0.9917, 0.8384, 0.592], ["O", 0.1941, 0.9854, 0.553], ["Si", 0.5059, 0.3457, 0.8984], ["O", 0.7169, 0.1025, 0.7245], ["Si", 0.9688, 0.6707, 0.7971], ["Si", 0.4748, 0.0926, 0.5576], ["O", 0.8832, 0.9099, 0.9592], ["Si", 0.187, 0.791, 0.9172], ["O", 0.3147, 0.3416, 0.4951], ["O", 0.5648, 0.8457, 0.7083], ["Si", 0.5335, 0.8028, 0.6648], ["O", 0.3953, 0.5586, 0.527], ["O", 0.423, 0.434, 0.9094], ["O", 0.1397, 0.7184, 0.9517], ["O", 0.0673, 0.5311, 0.9429], ["O", 0.9673, 0.4542, 0.5146], ["O", 0.1423, 0.037, 0.6242], ["Si", 0.2337, 0.3635, 0.529], ["O", 0.8757, 0.1272, 0.5858], ["O", 0.0873, 0.9652, 0.8376], ["O", 0.6499, 0.4005, 0.5844], ["O", 0.5648, 0.8807, 0.6308], ["O", 0.406, 0.6906, 0.612], ["O", 0.2381, 0.3613, 0.9104], ["O", 0.1407, 0.4228, 0.7798], ["Si", 0.5537, 0.9978, 0.9726], ["O", 0.1792, 0.8929, 0.6786], ["Si", 0.5984, 0.6508, 0.9292], ["O", 0.9694, 0.297, 0.9582], ["O", 0.429, 0.1895, 0.5827], ["Si", 0.4433, 0.8758, 0.7166], ["O", 0.7311, 0.7423, 0.524], ["Si", 0.5632, 0.465, 0.5616], ["O", 0.5631, 0.2931, 0.6442], ["O", 0.7344, 0.3939, 0.6513], ["O", 0.2132, 0.7316, 0.635], ["O", 0.136, 0.1231, 0.4723], ["O", 0.3477, 0.6147, 0.8637], ["O", 0.9738, 0.753, 0.8315], ["O", 0.5799, 0.1743, 0.815], ["O", 0.0382, 0.389, 0.5823], ["Si", 0.954, 0.5617, 0.9276], ["O", 0.474, 0.6408, 0.9251], ["O", 0.0767, 0.9862, 0.763], ["O", 0.8241, 0.907, 0.5404], ["O", 0.9565, 0.5649, 0.7226], ["Si", 0.3783, 0.0694, 0.6805], ["Si", 0.788, 0.1975, 0.9096], ["Si", 0.1602, 0.0355, 0.9306], ["Si", 0.2993, 0.923, 0.5481], ["Si", 0.2963, 0.7394, 0.6004], ["O", 0.5058, 0.8998, 0.9928], ["O", 0.6155, 0.058, 0.6602], ["Si", 0.818, 0.392, 0.8152], ["O", 0.9327, 0.8969, 0.721], ["O", 0.8778, 0.7881, 0.5902], ["O", 0.157, 0.4671, 0.8539], ["O", 0.421, 0.1851, 0.6837], ["Si", 0.884, 0.9017, 0.9118], ["O", 0.7562, 0.9291, 0.6879], ["O", 0.1321, 0.7484, 0.8783], ["O", 0.4371, 0.9192, 0.8209], ["Si", 0.1629, 0.594, 0.9597], ["O", 0.5267, 0.5003, 0.7562], ["O", 0.8945, 0.2774, 0.6395], ["O", 0.92, 0.7065, 0.5268], ["O", 0.6409, 0.6601, 0.7749], ["O", 0.0715, 0.7744, 0.565], ["O", 0.0753, 0.2938, 0.8749], ["Si", 0.395, 0.6933, 0.895], ["O", 0.1221, 0.3183, 0.5193], ["Si", 0.971, 0.2495, 0.8582], ["O", 0.3298, 0.4346, 0.7518], ["Si", 0.3467, 0.8666, 0.7959], ["O", 0.4767, 0.3235, 0.7831], ["Si", 0.3314, 0.6485, 0.8191], ["O", 0.6456, 0.9566, 0.9442], ["O", 0.4105, 0.8158, 0.6764], ["O", 0.9898, 0.1403, 0.8363], ["O", 0.7874, 0.0963, 0.9345], ["O", 0.3996, 0.9442, 0.8949], ["Si", 0.014, 0.3602, 0.5373], ["O", 0.4649, 0.0614, 0.9496], ["O", 0.1716, 0.585, 0.0051], ["O", 0.8568, 0.4387, 0.7746], ["O", 0.0333, 0.8371, 0.6349], ["O", 0.7753, 0.9421, 0.7634], ["O", 0.9727, 0.6163, 0.8859], ["Si", 0.2994, 0.5571, 0.5543], ["Si", 0.1694, 0.4835, 0.6839], ["O", 0.1287, 0.0748, 0.9741], ["Si", 0.1048, 0.0264, 0.5802], ["O", 0.6126, 0.0884, 0.9961], ["O", 0.1709, 0.3754, 0.707], ["Si", 0.6977, 0.1972, 0.8254], ["Si", 0.45, 0.4056, 0.7504], ["O", 0.0533, 0.046, 0.6927], ["O", 0.0661, 0.7204, 0.688], ["O", 0.0859, 0.086, 0.8995], ["O", 0.4241, 0.0251, 0.6404], ["O", 0.7273, 0.3095, 0.8087], ["Si", 0.3173, 0.4339, 0.9339], ["O", 0.3145, 0.5052, 0.5972], ["Si", 0.6584, 0.4995, 0.8641], ["Si", 0.3601, 0.4736, 0.6374], ["O", 0.5578, 0.576, 0.5835], ["O", 0.6114, 0.4005, 0.8845], ["Si", 0.8573, 0.3883, 0.6553]]}, "definitions": "The barrier for holes is the channel's valence edge less the insulator's, and that for electrons is the insulator's conduction edge less the channel's. By our own rule, the glass's valence edge passes over one filled level for every 20 anions, which in oxides usually puts it 0.2 to 0.7 eV under the highest, and with nitrogen can put it further. Its conduction edge passes over up to as many empty levels that are spread over fewer than ten atoms.", "notes_on_the_results": {"caveats": ["The channel has next to no gap in this calculation, and any that the real one has would lower the barrier for electrons."]}, "run_times": ["r²SCAN and HSE06 on the channel's crystal in our DFT code (8 atoms): 59 s on 16 vCPUs (AMD EPYC).", "melt, quench and vibrations of the glass with PET-MAD, 6 runs (117 atoms): 2,438 to 2,602 s each on 4 vCPUs (AMD EPYC).", "r²SCAN relaxation of the glass in our DFT code, 6 runs (117 atoms): 114 to 294 s each on 16 vCPUs (AMD EPYC, Intel Xeon).", "levels of the glass in our DFT code, once with HSE06 and twice with dielectric-dependent PBE0, 6 runs (117 atoms): 205 to 374 s each on 16 vCPUs (AMD EPYC, Intel Xeon).", "melt and quench of the insulator on the channel with PET-MAD, 10 runs (301 atoms): 887 to 1,749 s each on 16 vCPUs (AMD EPYC, Intel Xeon).", "r²SCAN relaxation of the stack in our DFT code, 10 runs (301 atoms): 329 to 1,142 s each on 16 vCPUs (AMD EPYC, Intel Xeon)."]}